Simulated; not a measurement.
{"formula": "AlICl6", "space_group": "P2_1", "property": "point defect", "of": {"defect": "Be on Al's site"}, "method": {"name": "HSE06 supercell at one k-point, with the atoms held where r²SCAN+rVV10 left them after a search in PBEsol, and corrected for its size", "program": "VASP 6.6.1, with our DFT code for the band gap and the permittivities, and pydefect 0.10.1 for the correction", "known_error": "Only two deep acceptors' levels were checked, which were 0.06 and 0.13 eV deeper than measured; it binds localised holes less deeply than our study in r²SCAN, by up to 2 eV in the widest gaps."}, "notes": ["Charges from +1 to −1 were calculated, in a supercell of 48 atoms whose images lie 9.8 Å apart. There, at one k-point, VASP relaxed eight defect structures with PBEsol, and then, with r²SCAN+rVV10, the best at each charge that the defect held. A relaxation stops, often at its first step in the second functional, once it is predicted to gain under 4 meV more in the first or 8 meV in the second, and that gain is counted. One that runs out of steps may have up to 50 meV left. The size correction (after Kumagai and Oba) uses a static permittivity of 4.1 to 7.1 by axis.", "Only the nearest neighbours are listed, so longer bonds may be left out.", "The remaining notes are on the crystal's structure and ground state.", "The gap of a halide in r²SCAN+rVV10 is typically 25 to 35% too narrow, by our tests.", "With spin–orbit coupling a gap in r²SCAN+rVV10 is usually too narrow, so it needn't be nearer the real one than the gap without."], "caution": "Some of these results are doubtful; see the notes after them.", "values": {"host_band_gap_eV": 3.42, "stable_charges": [0, -1], "further_charges_may_be_stable": true, "transition_levels": [{"charges": "0/-1", "above_valence_band_eV": 1.14, "below_conduction_band_eV": 2.28}]}, "structure": {"cell": {"a": 6.052, "b": 10.849, "c": 6.981, "beta": 97.88}, "sites": [["Al", "2a", 0.0867, 0, 0.0215], ["I", "2a", 0.4856, 0.3422, 0.3062], ["Cl", "2a", 0.1888, 0.1272, 0.8224], ["Cl", "2a", 0.1932, 0.8138, 0.9521], ["Cl", "2a", 0.1998, 0.04, 0.315], ["Cl", "2a", 0.2005, 0.3868, 0.4915], ["Cl", "2a", 0.2778, 0.4924, 0.0007], ["Cl", "2a", 0.3053, 0.714, 0.4681]], "relaxed_in": "r²SCAN+rVV10", "starting_structure": "a measured one from the Crystallography Open Database"}, "ground_state": {"method": "r²SCAN+rVV10", "program": "our DFT code", "energy_above_hull_meV_per_atom": 9, "magnetic_order": "none"}, "notes_on_the_results": {"notes": ["VASP then ran HSE06 on two of the defect's structures and on the perfect cell, with the atoms held. Those are the states that were stable in r²SCAN or might become so, and the hybrid hasn't tested any other charge. The valence-band top is the perfect cell's highest level, moved by r²SCAN's step from its k-point to the true top, and the gap of 3.4 eV is HSE06's by our DFT code. These values leave out spin–orbit coupling, which narrows the ground state's gap by 0.12 eV.", "As the Fermi level rises through the gap, the defect's charge goes from 0 to −1. (0/−1) lies 1.14 eV above the valence-band top and 2.28 eV below the conduction-band bottom. No positive state was found to be stable in the gap (but no starting structure put a second hole into the first one's distortion).", "Counting from the valence-band top, the study from r²SCAN+rVV10's energies, in the same gap, has (0/−1) at 1.75 eV.", "At a charge of −1, it has 4 Cl at 1.95 to 2.13 Å, where Al had 4 Cl at 2.11 to 2.19 Å. At a charge of 0, with one unpaired electron and 97% of the atoms' spin on two Cl, it has 4 Cl at 1.99 to 2.02 Å, where Al had 4 Cl at 2.11 to 2.19 Å, and lies 0.3 Å off the site.", "The study in r²SCAN traps a hole 1.75 eV from the valence-band top, at a charge of 0. Methods can differ by half an eV or more on such a carrier, even on one structure.", "HSE06 often makes so wide a gap too narrow, by a few tenths of an eV or, in the widest, by over 2 eV, so levels may lie further from one edge or both than is given, and one just inside the true gap may be missed."]}, "run_times": {"this_property": ["Our DFT code, r²SCAN single point (16 atoms, 24 k-points): 13 s on 4 vCPUs (Intel Xeon).", "Our DFT code, r²SCAN single point (16 atoms, 90 k-points): 26 s on 16 vCPUs (Intel Xeon).", "Our DFT code, r²SCAN single point with band energies (16 atoms, 24 k-points, bands at 79 k-points): 21 s on 16 vCPUs (Intel Xeon).", "Our DFT code, r²SCAN single point with band energies, 2 runs (16 atoms): 25 s (48 k-points, bands at 4 k-points) and 28 s (24 k-points, bands at 15 k-points) on 4 vCPUs (Intel Xeon).", "Our DFT code, HSE06 single point with band energies (16 atoms, 24 k-points, bands at 3 k-points): 2.2 min on 16 vCPUs (Intel Xeon).", "Our DFT code, r²SCAN DFPT Γ-point phonons, permittivity and Born charges with their ground state (16 atoms, 40 k-points, 192-point k-mesh for the field's response in a reduced basis): 22 min on 16 vCPUs (Intel Xeon).", "pydefect, finite-size charge corrections, 15 runs: 1 to 3 s each on 4 vCPUs, summing to 36 s.", "Its runs, timed or not, include those on the perfect crystal, and the semilocal search for the defect's structures."]}}